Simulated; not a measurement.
{"formula": "PtTiSe4", "space_group": "P2/m", "property": "electric field gradients and quadrupole couplings", "method": {"name": "r²SCAN+rVV10", "program": "dft", "known_error": "In our tests on 74 crystals, 83 quadrupole couplings of various elements lay typically 10% from the measured ones, and within 25% four times in five, though small ones can be far off."}, "notes": ["The gradients are for atoms at rest. Vzz is the tensor's principal value of largest size. A coupling is the size of eQVzz/h, for the isotope's tabulated quadrupole moment Q (Stone, IAEA, INDC(NDS)-0833, 2021). A site's number counts its element's sites in the structure's order.", "Spin–orbit coupling is left out, which can move the gradients at and beside Pt. In our tests it moved some heavy elements' by next to nothing, and Bi's in Bi₂Se₃ by over half."], "caution": "The crystal's structure or ground state is in some doubt; see the notes after the results.", "values": {"sites": {"Pt": {"Vzz_1e21_V_per_m2": null}, "Ti": {"Vzz_1e21_V_per_m2": -1.44, "asymmetry": 0.77, "Vzz_axis": "along c", "isotope": "49Ti", "quadrupole_coupling_size_MHz": 8.59, "highest_NQR_line_MHz": 1.73}, "Se1": {"Vzz_1e21_V_per_m2": 27.6, "asymmetry": 0.12}, "Se2": {"Vzz_1e21_V_per_m2": -30.6, "asymmetry": 0.18}}}, "structure": {"cell": {"a": 6.111, "b": 3.64, "c": 5.97, "beta": 91.2}, "sites": [["Pt", "1a", 0, 0, 0], ["Ti", "1e", 0.5, 0.5, 0], ["Se", "2m", 0.3298, 0, 0.7473], ["Se", "2n", 0.1617, 0.5, 0.2431]], "relaxed_in": "r²SCAN+rVV10", "starting_structure": "a calculated one from the Alexandria database"}, "ground_state": {"method": "r²SCAN+rVV10", "program": "dft", "energy_above_hull_meV_per_atom": 77, "magnetic_order": "none"}, "notes_on_the_results": {"notes": ["In 10²¹ V/m², Vzz comes out as +6.95 (asymmetry 0.28) at Pt. That isn't given as a value, since it's what is left of large parts that cancel, on which our codes have disagreed.", "The remaining notes are on the crystal's structure and ground state.", "In r²SCAN+rVV10, a gap as narrow as this crystal's is often half the real one, or less.", "Spin–orbit coupling takes the ground state's density of states at the Fermi level from 0.00 to 0.04 per eV per atom."]}, "run_times": {"this_property": ["r²SCAN+rVV10 single point with electric field gradients (6 atoms, 294 k-points): 26 s on 4 vCPUs (Intel Xeon)."]}}